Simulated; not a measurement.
{"formula": "VO(PO4)", "space_group": "P4/n", "property": "point defect", "of": {"defect": "interstitial O"}, "method": {"name": "DD-RSH-CAM supercell at one k-point, with the atoms held where r²SCAN+rVV10 left them after a search in PBEsol, and corrected for its size", "program": "VASP 6.6.1, with our DFT code for the band gap and the permittivities, and pydefect 0.10.1 for the correction", "known_error": "This sort of defect wasn't checked systematically, but donors' levels deeper than 0.1 eV were 0.4 eV from measured ones on average, and anion vacancies' 0.2 eV."}, "notes": ["Charges from +2 to −2 were calculated, in a supercell of 84 atoms whose images lie 9.7 Å apart. There, at one mean-value k-point, away from Γ, VASP relaxed 17 defect structures with PBEsol, and then, with r²SCAN+rVV10, the best at each charge that the defect held. A relaxation stops, often at its first step in the second functional, once it is predicted to gain under 4 meV more in the first or 8 meV in the second, and that gain is counted. One that runs out of steps may have up to 50 meV left. The size correction (after Kumagai and Oba) uses a static permittivity of 3.8 to 18.3 by axis.", "Each charge's spin was chosen at a k-point that splits degenerate levels, and in PBEsol unless another came close there, so a higher one may be the true one. Only its likeliest places were calculated, so a lower one may have been missed. Only the nearest neighbours are listed, so longer bonds may be left out.", "The remaining notes are on the crystal's structure and ground state.", "The gap in r²SCAN+rVV10 is typically 20 to 30% too narrow, by our tests."], "caution": "Some of these results are doubtful; see the notes after them.", "values": {"host_band_gap_eV": 4.75, "stable_charges": null, "transition_levels": [{"charges": "+2/+1", "above_valence_band_eV": 1.5, "below_conduction_band_eV": 3.24}, {"charges": "+1/-1", "above_valence_band_eV": null, "below_conduction_band_eV": null}]}, "structure": {"origin_choice": 2, "cell": {"a": 6.16, "c": 4.156}, "sites": [["V", "2c", 0.25, 0.25, 0.1235], ["P", "2a", 0.25, 0.75, 0], ["O", "2c", 0.25, 0.25, 0.7458], ["O", "8g", 0.0486, 0.7272, 0.7845]], "relaxed_in": "r²SCAN+rVV10", "starting_structure": "a calculated one from the Materials Project"}, "ground_state": {"method": "r²SCAN+rVV10", "program": "our DFT code", "energy_above_hull_meV_per_atom": 21, "magnetic_order": "none"}, "notes_on_the_results": {"notes": ["VASP then ran DD-RSH-CAM on five of the defect's structures and on the perfect cell, with the atoms held. Those are the states that were stable in r²SCAN or might become so, and the hybrid hasn't tested any other charge. The valence-band top is the perfect cell's highest level, moved by r²SCAN's step from its k-point to the true top, and the gap of 4.7 eV is DD-RSH-CAM's by our DFT code. DD-RSH-CAM's share of exact exchange falls from 100% at short range to 24% at long range, which is the inverse of the crystal's electronic permittivity, and is half way between at 0.3 Å. Where a band edge is made of d levels whose shell isn't full, DD-RSH-CAM's gap can be far too wide: by 1 to 3 eV in the monoxides from MnO to NiO (Liu et al., 2020, J. Phys.: Condens. Matter 32, 015502). In our tests it is 0.7 eV too wide in TiO₂, whose shell is empty, and in LiCoO₂, whose cobalt has no moment, it is 6.5 eV where HSE06 gives 4.2.", "The study in r²SCAN has these doubts. At a charge of −1, but for the move of the conduction-band bottom to HSE06's, electrons are bound hardly more deeply than in the perfect crystal, if at all, and may lie on the host. So that charge isn't counted. Whether a charge more negative than 0 is stable isn't known, since that turns on an energy that this method can't give. The hybrid ran only on its structures, so a level beside a charge of −1 isn't settled here either.", "At a charge of 0 it was run only without spin, between two states that have spin. So a lower state there may have been missed, and the level that skips it isn't settled.", "As the Fermi level rises through the gap, the defect's charge seems to go from +2 to +1, then −1. (+2/+1) lies 1.50 eV above the valence-band top and 3.24 eV below the conduction-band bottom. (+1/−1) isn't settled, and came out 2.57 eV above the valence-band top and 2.17 eV below the conduction-band bottom. It takes more than one electron at once (negative U), and there the charge 0 lies 0.36 eV higher.", "Counting from the valence-band top, the study from r²SCAN+rVV10's energies, in HSE06's gap of 3.1 eV, has (+2/0) at 1.37 eV; (0/−1) at 2.56 eV. That puts (+2/0) 1.74 eV and (0/−1) 0.54 eV below HSE06's conduction-band bottom. Not all of that study's levels are settled.", "At a charge of −1, with one unpaired electron and 78% of the atoms' spin on one V, it has 1 O at 1.41 Å. At a charge of +1, with one unpaired electron and 88% of the atoms' spin on two O and one V, it has 1 O at 1.28 Å. At a charge of +2, with two unpaired electrons and 94% of the atoms' spin on two O, it has 1 O at 1.23 Å, and one V atom has moved 0.9 Å away from it.", "At a charge of +1, DD-RSH-CAM leaves a force of 9.4 eV/Å, net of any in the perfect cell, on an atom, so that state might gain up to some tenths of an eV by relaxing.", "Not every starting structure settled in the search for a distortion that traps a hole at a charge of −2, so a lower state at a charge of −1 may have been missed.", "The remaining notes are on the crystal's structure and ground state.", "The crystal lies 21 meV per atom above another structure of this formula, one from the Materials Project in space group P4/n too but with its atoms arranged differently."]}, "run_times": {"this_property": ["Our DFT code, r²SCAN DFPT permittivity and Born charges with their ground state (14 atoms, 90 k-points, further k-points of its own for the field's response): 10 s on 16 vCPUs (AMD EPYC).", "Our DFT code, RPA@r²SCAN dielectric matrix at one q-point with its ground state (14 atoms, 4 k-points, 658 empty bands, 150 eV screening cutoff): 10 s on 16 vCPUs (AMD EPYC).", "Our DFT code, DD-RSH-CAM single point (14 atoms, 54 k-points): 24 s on 16 vCPUs (AMD EPYC).", "Our DFT code, DD-RSH-CAM's screened stand-in single point with band energies (14 atoms, 54 k-points, bands at 1 k-point): 35 s on 16 vCPUs (AMD EPYC).", "Our DFT code, r²SCAN single point, 2 runs (14 atoms): 7 s (54 k-points) and 11 s (216 k-points) on 4 vCPUs (AMD EPYC).", "Our DFT code, r²SCAN single point with band energies, 3 runs (14 atoms): from 6 s (54 k-points, bands at 6 k-points) to 12 s (54 k-points, bands at 67 k-points) on 4 vCPUs (AMD EPYC), summing to 28 s.", "Our DFT code, HSE06 single point with band energies (14 atoms, 54 k-points, bands at 1 k-point): 34 s on 16 vCPUs (AMD EPYC).", "Our DFT code, r²SCAN DFPT Γ-point phonons, permittivity and Born charges with their ground state (14 atoms, 90 k-points, further k-points of its own for the field's response): 34 s on 16 vCPUs (AMD EPYC).", "pydefect, finite-size charge corrections, 28 runs: 2 to 5 s each on 4 vCPUs, summing to 80 s.", "Its runs, timed or not, include those on the perfect crystal, and the semilocal search for the defect's structures."]}}